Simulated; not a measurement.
{"formula": "Ta2Ru3", "space_group": "I4/mmm", "property": "relaxed structure and formation energy", "method": {"name": "r²SCAN", "program": "dft", "known_error": "On alloys and other crystals with few anions or none in our tests, it missed measured formation enthalpies by 0.05 eV per atom and volumes by 1.5% on average. Its competing phases and elements may have used one too. Put on one zero, their energies agreed within 0.13 meV per atom in nine of ten, but about one magnetic run in fifty ended in another state."}, "notes": ["A learned potential took the relaxation's first steps, and DFT finished it. No distortion of lower symmetry was looked for, except any that an order of spins or orbitals brings, so the crystal may be unstable against one.", "The values with spin–orbit coupling rest on a further run, with no atom moved and the spins started along c. All the others leave it out.", "The hull is built from a list of measured and predicted phases of these elements, in the same method. Most of those were relaxed by a learned potential and then loosely by DFT, which in a few left the potential's cell as it was.", "In our tests the cohesive energies of 22 transition metals missed by 0.4 eV per atom on average, and a compound carries its elements' errors in proportion.", "The states at the Fermi level are averaged over about 0.1 eV.", "A label such as Ru1 counts that element's sites, in the structure's order.", "The formation energy is relative to bcc Ta and hcp Ru.", "Our list of phases has no other structure of this formula, so none was compared."], "caution": "Some of these results are doubtful; see the notes after them.", "structure": {"cell": {"a": 3.165, "c": 15.589}, "sites": [["Ta", "4e", 0, 0, 0.3941], ["Ru", "2a", 0, 0, 0], ["Ru", "4e", 0, 0, 0.1893]], "relaxed_in": "r²SCAN", "before_relaxation": {"source": "a calculated one, made by putting other elements into a structure from the Materials Project or the Crystallography Open Database and relaxing it with the learned potential PET-OMat", "space_group": "I4/mmm", "cell": {"a": 3.179, "c": 15.717}, "sites": [["Ta", "4e", 0, 0, 0.3944], ["Ru", "2a", 0, 0, 0], ["Ru", "4e", 0, 0, 0.189]]}}, "values": {"formation_energy_eV_per_atom": -0.304, "energy_above_hull_meV_per_atom": 103, "cohesive_energy_eV_per_atom": 7.26, "band_gap_eV": 0.0, "states_at_fermi_level_per_eV_per_atom": 0.51, "unenhanced_sommerfeld_coefficient_mJ_per_K2_per_mol_of_atoms": 1.21, "density_g_per_cm3": 14.15, "volume_Å3_per_atom": 15.61, "magnetic_order": "ferromagnetic", "kind_of_order_is_decided_in_this_method": false, "net_moment_μB_per_formula_unit": 0.48, "formation_energy_with_spin_orbit_eV_per_atom": -0.312, "band_gap_with_spin_orbit_eV": 0.0, "states_at_fermi_level_with_spin_orbit_per_eV_per_atom": 0.5, "dimensions_of_bonding": 3, "is_polar": false, "nearest_neighbours_Å": {"Ta–Ru": 2.59}, "neighbours": {"Ta": "9 Ru (4 at 2.59, 4 at 2.78 and 1 at 3.19 Å) and 5 Ta (4 at 3.16 and 1 at 3.30 Å)", "Ru1": "8 Ta at 2.78 Å and 6 Ru (2 at 2.95 and 4 at 3.16 Å)", "Ru2": "5 Ta (4 at 2.59 and 1 at 3.19 Å) and 9 Ru (4 at 2.93, 1 at 2.95 and 4 at 3.16 Å)"}, "lowest_mixture_of_other_formulas": [{"formula": "Ta3Ru5", "space_group": "Pbam", "share_of_atoms": 0.8, "formation_energy_eV_per_atom": -0.401, "structure_is_by_analogy": true}, {"formula": "TaRu", "space_group": "P2/m", "share_of_atoms": 0.2, "formation_energy_eV_per_atom": -0.429, "structure_is_from": "our own calculations"}], "energy_above_that_mixture_meV_per_atom": 103}, "notes_on_the_results": {"notes": ["The magnetic order is undecided, since the lowest states are too close to rank with confidence. DFT often gives a metal weak moments that the real one lacks, so this one's may not be real."]}, "run_times": {"relaxation_and_ground_state": ["The learned potential PET-MAD, first guess at the structure, which DFT may not use (5 atoms): 18 s on 4 vCPUs (AMD EPYC).", "r²SCAN single point, 10 runs: from 6 s (5 atoms, 100 k-points, spin-polarised) to 47 s (10 atoms, 256 k-points, spin-polarised, light settings) on 4 vCPUs (AMD EPYC), summing to 2.9 min.", "r²SCAN single point, 3 runs (10 atoms, spin-polarised): from 14 s (576 k-points) to 18 s (288 k-points, light settings) on 16 vCPUs (AMD EPYC), summing to 48 s.", "r²SCAN relaxation (5 atoms, 576 k-points, spin-polarised, 5 steps): 8 s on 16 vCPUs (AMD EPYC).", "r²SCAN relaxation (5 atoms, 576 k-points, 5 steps): 9 s on 4 vCPUs (AMD EPYC).", "r²SCAN single point (10 atoms, 256 k-points, spin-polarised, light settings): 54 s on 4 vCPUs (AMD EPYC).", "r²SCAN single point with band energies (5 atoms, 1,152 k-points, bands at 255 k-points, spin-polarised): 10 s on 16 vCPUs (AMD EPYC).", "r²SCAN single point with density of states (5 atoms, 243 k-points, 1,944-point k-mesh for the density of states, spin-polarised): 9 s on 4 vCPUs (AMD EPYC).", "r²SCAN+SOC single point with density of states (5 atoms, 243 k-points, 1,944-point k-mesh for the density of states): 26 s on 16 vCPUs (AMD EPYC).", "Together these used 42 vCPU-minutes."]}}